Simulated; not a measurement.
{"formula": "Cu2CdGeTe2Se2", "space_group": "Fmm2", "property": "point defect", "of": {"defect": "Sb on Ge's site"}, "method": {"name": "HSE06 supercell at one k-point, with the atoms held where r²SCAN+rVV10 left them after a search in PBEsol, and corrected for its size", "program": "VASP 6.6.1, with our DFT code for the band gap and the permittivities, our DFT code for the step to the valence-band top, and pydefect 0.10.1 for the correction", "known_error": "Twenty donors' levels were 0.13 eV from measured ones on average, but the eight deeper than 0.1 eV were 0.3 off and the worst 1.2; those tests had no host whose gap r²SCAN closes. Any check of this hybrid's levels against measurement, here or in the notes, used r²SCAN's step from the supercell's highest filled level to the valence-band top. None was repeated with the hybrid's own step, which is used here. That step is calculated in our DFT code, and is taken to be the same in VASP."}, "notes": ["Charges from +1 to −1 were calculated, in a supercell of 48 atoms whose images lie 11.0 Å apart. There, at one mean-value k-point, away from Γ, VASP relaxed eleven defect structures with PBEsol, and then, with r²SCAN+rVV10, the best at each charge that the defect held. A relaxation stops, often at its first step in the second functional, once it is predicted to gain under 4 meV more in the first or 8 meV in the second, and that gain is counted. One that runs out of steps may have up to 50 meV left. The size correction (after Kumagai and Oba) uses a static permittivity of 12.8 to 13.6 by axis, from our DFT code's perturbation theory with r²SCAN. That functional gives this crystal a direct gap of only 0.06 eV, so the permittivity is a rough one, from a coarse k-mesh that avoids the points of high symmetry.", "Only the nearest neighbours are listed, so longer bonds may be left out.", "The remaining notes are on the crystal's structure and ground state.", "r²SCAN+rVV10 puts Cu's and Ag's filled d levels too high, so such a compound's gap is typically 0.6 to 1.1 eV too narrow, and can close."], "caution": "Some of these results are doubtful; see the notes after them.", "structure": {"cell": {"a": 8.407, "b": 8.452, "c": 11.439}, "sites": [["Cu", "8b", 0.25, 0.25, 0], ["Cd", "4a", 0, 0, 0.2255], ["Ge", "4a", 0, 0, 0.732], ["Te", "8c", 0, 0.2381, 0.8752], ["Se", "8d", 0.2285, 0, 0.6016]], "relaxed_in": "r²SCAN+rVV10", "starting_structure": "a calculated one from the Open Quantum Materials Database"}, "values": {"host_band_gap_eV": 0.61, "stable_charges": [1, 0], "transition_levels": [{"charges": "+1/0", "above_valence_band_eV": 0.45, "below_conduction_band_eV": 0.16}]}, "ground_state": {"method": "r²SCAN+rVV10", "program": "our DFT code", "energy_above_hull_meV_per_atom": 30, "magnetic_order": "none"}, "notes_on_the_results": {"notes": ["VASP then ran HSE06 on three of the defect's structures and on the perfect cell, with the atoms held. Those are the states that were stable in r²SCAN or might become so, and the hybrid hasn't tested any other charge. The valence-band top is the perfect cell's highest level, moved by HSE06's own step from its k-point to the true top, and the gap of 0.6 eV is HSE06's by our DFT code. Spin–orbit coupling is left out, and may narrow that gap by up to a few tenths of an eV. The step from the perfect cell's highest filled level to the valence-band top is 0.27 eV, by two HSE06 runs in our DFT code on r²SCAN+rVV10's structures: the perfect supercell at its one k-point, and the crystal's own cell on a k-mesh. Having only one k-point shifts that level, usually downwards through the exact exchange, and counting the step from it cancels that error.", "As the Fermi level rises through the gap, the defect's charge goes from +1 to 0. (+1/0) lies 0.45 eV above the valence-band top and 0.16 eV below the conduction-band bottom. No negative state was found to be stable in the gap (though the crossing (0/−1) lies only 0.09 eV inside the conduction band).", "Counting from the valence-band top, the study from r²SCAN+rVV10's energies, in the same gap, has (+1/0) at 0.45 eV.", "At a charge of +1, it has 2 Se at 2.63 Å and 2 Te at 2.78 Å, where Ge had 2 Se at 2.43 Å and 2 Te at 2.59 Å. At a charge of 0, with one unpaired electron and 63% of the atoms' spin on two Se and two Te, it has 2 Se at 2.72 Å and 2 Te at 2.83 Å, where Ge had 2 Se at 2.43 Å and 2 Te at 2.59 Å.", "Not every starting structure settled in the search for a distortion that traps an electron at a charge of +1, so a lower state at a charge of 0 may have been missed."]}, "run_times": {"this_property": ["Our DFT code, r²SCAN single point, 2 runs (8 atoms): 12 s (4×4×4 k-mesh) and 37 s (432 k-points) on 4 vCPUs (AMD EPYC).", "Our DFT code, r²SCAN single point with band energies (8 atoms, 245 k-points, bands at 183 k-points): 16 s on 16 vCPUs (AMD EPYC).", "Our DFT code, r²SCAN single point with band energies, 3 runs (8 atoms): from 17 s (5×5×5 k-mesh, bands at 4 k-points) to 25 s (245 k-points, bands at 4 k-points) on 4 vCPUs (AMD EPYC), summing to 64 s.", "Our DFT code, HSE06 single point with band energies, 2 runs (8 atoms, 75 k-points): 90 s (bands at 4 k-points) and 1.7 min (bands at 3 k-points) on 16 vCPUs (AMD EPYC).", "Our DFT code, HSE06 single point (8 atoms, 75 k-points): 66 s on 16 vCPUs (AMD EPYC).", "Our DFT code, r²SCAN DFPT permittivity and Born charges with their ground state (8 atoms, 45 k-points): 14 min on 4 vCPUs (AMD EPYC).", "Our DFT code, r²SCAN DFPT Γ-point phonons with their ground state (8 atoms, 45 k-points): 14 min on 16 vCPUs (AMD EPYC).", "pydefect, finite-size charge corrections, 12 runs: 2 to 3 s each on 4 vCPUs, summing to 26 s.", "Our DFT code, HSE06 single point of the perfect supercell for the step to the valence-band top (48 atoms, 1 k-point): 14 s on 16 vCPUs (Intel Xeon).", "Our DFT code, HSE06 single point with band edges for the step to the valence-band top (8 atoms, 125 k-points): 16 s on 16 vCPUs (Intel Xeon).", "Its runs, timed or not, include those on the perfect crystal, and the semilocal search for the defect's structures."]}}